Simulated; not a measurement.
{"material": "amorphous Ge₂₃Sb₁₈Se₅₉", "nominal_atomic_percent": {"Ge": 23.0, "Sb": 18.0, "Se": 59.0}, "how_its_cells_were_made": "A learned potential (a NEP) cooled 6 melts of about 100 atoms (starting temperature 1200 K) at 0.7 K/ps, under 0.3 GPa, and another, PET-MAD, annealed them. VASP, in r²SCAN+rVV10 without spin, then relaxed each glass's atoms and volume at 0 K. The melts were cooled under a load, which was chosen to bring six trial glasses near their measured densities. So fast a quench leaves more disorder than a real glass has, and the composition may really crystallise or unmix.", "cell": "Number 5 of 6. One cell's values scatter about the glass's.", "atoms_in_the_cell": {"Ge": 23, "Sb": 18, "Se": 59}, "structure": {"method": "A learned potential's quench, last relaxed in r²SCAN+rVV10 by our DFT code.", "cubic_cell_side_angstrom": 14.434, "positions_angstrom": {"Ge": [[10.46, 11.25, 0.27], [10.52, 4.87, 1.64], [13.39, 2.3, 1.8], [14.24, 8.71, 2.9], [13.77, 13.19, 8.38], [8.16, 4.42, 13.64], [10.32, 3.78, 7.49], [8.96, 0.78, 8.94], [11.11, 0.34, 6.09], [2.43, 0.94, 2.64], [11.12, 0.59, 0.27], [1.23, 9.14, 13.81], [4.73, 8.3, 14.01], [13.71, 5.78, 3.71], [12.21, 1.87, 9.97], [11.77, 5.68, 12.98], [3.65, 10.95, 11.79], [8.15, 5.73, 5.54], [7.2, 11.96, 4.99], [1.02, 3.14, 11.15], [6.2, 8.77, 5.16], [6.97, 10.97, 13.31], [8.79, 11.55, 7.97]], "Sb": [[4.97, 3.92, 11.35], [4.26, 2.03, 0.06], [2.03, 5.85, 0.01], [10.83, 12.29, 3.41], [9.91, 11.48, 11.16], [3.38, 10.0, 7.69], [8.4, 6.96, 12.78], [8.27, 4.87, 9.52], [12.77, 11.05, 5.25], [5.09, 0.79, 8.96], [13.31, 9.63, 9.87], [0.74, 7.39, 7.21], [8.16, 1.88, 1.92], [4.68, 5.69, 6.8], [0.87, 4.48, 7.52], [1.27, 0.41, 11.02], [5.82, 1.21, 3.73], [6.32, 9.62, 7.73]], "Se": [[7.64, 10.19, 11.17], [12.36, 2.09, 7.51], [12.28, 7.71, 3.84], [8.03, 7.61, 4.1], [13.53, 4.19, 5.33], [6.16, 12.21, 7.12], [13.21, 7.25, 8.9], [5.84, 10.59, 3.66], [3.77, 11.85, 9.63], [10.46, 3.62, 13.82], [10.44, 7.04, 0.26], [1.32, 6.93, 3.4], [4.51, 8.77, 11.69], [13.22, 3.9, 10.64], [3.02, 9.22, 0.95], [6.77, 9.14, 0.45], [0.27, 10.79, 8.05], [10.72, 9.93, 9.19], [0.26, 1.25, 3.46], [5.74, 3.35, 8.9], [6.26, 4.36, 5.2], [3.48, 14.06, 4.21], [2.36, 4.65, 9.97], [0.48, 10.78, 3.8], [10.21, 6.32, 10.99], [12.18, 12.72, 1.04], [2.86, 4.12, 5.9], [12.99, 14.43, 11.12], [13.44, 13.51, 5.83], [1.27, 7.23, 12.39], [13.38, 1.46, 14.06], [13.65, 8.93, 0.6], [1.34, 11.08, 12.44], [10.17, 4.6, 5.13], [1.35, 0.26, 8.46], [2.54, 0.13, 0.39], [11.26, 1.65, 2.59], [11.16, 9.97, 12.85], [1.59, 3.48, 13.51], [6.38, 6.22, 10.76], [4.7, 5.96, 14.16], [13.3, 4.77, 1.52], [7.18, 2.7, 12.37], [9.25, 10.85, 5.63], [7.88, 14.03, 4.19], [4.95, 12.23, 13.33], [6.04, 0.37, 1.22], [8.56, 12.61, 14.06], [4.09, 1.08, 11.29], [8.11, 6.78, 7.68], [7.2, 14.17, 10.11], [3.54, 3.08, 2.36], [7.38, 4.31, 1.47], [4.13, 7.63, 5.05], [10.04, 10.06, 2.25], [8.55, 2.05, 7.02], [2.69, 7.84, 8.91], [9.97, 2.04, 10.7], [10.52, 13.52, 8.23]]}}, "density": {"method": "The volume that VASP's r²SCAN+rVV10 gave after the learned potential's quench.", "known_error": "It was about 4% under the measured density in 32 chalcogenide glasses and films.", "g_per_cm3": 4.71}, "thermal_conductivity": {"method": "Calculated by the harmonic theory of Allen and Feldman, in r²SCAN+rVV10 without spin, by our plane-wave PAW DFT code. That relaxed the cell's atoms again at its volume, to 0.003 eV/Å, and found its force constants by perturbation theory, at 300 eV and Γ. They were interpolated to 4×4×4 wavevectors, with the long-ranged forces of the Born charges. A mode's diffusivity sums its couplings to the others by the heat flux, and we gave that sum's delta function a Gaussian's standard deviation of 0.37 meV, which is four spacings of the lower half of the modes. The modes have Bose–Einstein statistics, and the structure is frozen at every temperature. Anharmonicity, the long free paths of sound waves, any electrons' heat and a film's interfaces are left out.", "known_error": "It usually reads low, and it failed its check on changes. For about 35 chalcogenide glasses and films at room temperature, it gave a median of about 0.75 of the measured value, and 0.6 to 1.15 for eight in ten. Most bulk selenides read about 0.7, as did Ge₂Sb₂Te₅, the best-measured film, while one laboratory's films and two Te-rich glasses mostly read high. It followed the changes among bulk Ge–Ga–Se glasses, but among like tellurides it did worse than assuming none. Other temperatures are unchecked, and many such glasses soften or crystallise below 600 K.", "cautions": ["Some of these results are doubtful; see the notes after them."], "at_300_k_w_per_m_k": 0.153, "along_x_y_and_z_at_300_k_w_per_m_k": [0.192, 0.136, 0.132], "by_temperature_w_per_m_k": {"100 K": 0.139, "150 K": 0.147, "200 K": 0.151, "250 K": 0.152, "300 K": 0.153, "400 K": 0.154, "500 K": 0.155, "600 K": 0.155}, "notes_on_the_results": {"cautions": ["In this cell, some interpolated modes away from Γ are imaginary, and are left out."]}}, "dielectric_response": {"method": "Perturbation theory in r²SCAN+rVV10 by our DFT code, on one shifted k-point, with the ions' part from the harmonic modes at Γ. One soft mode can dominate that part in a cell.", "known_error": "These weren't checked against measurements, and defect levels in a quenched cell's gap can inflate them. In 99 chalcogenide cells the electronic constant was a median 6% above that of a method in VASP, and the static one 9%. In this cell, the program warned that the k-points may be too few for this response.", "electronic_dielectric_constant": 8.72, "static_dielectric_constant": 17.8, "mean_born_charges_e": {"Ge": 2.38, "Sb": 2.43, "Se": -1.67}}, "run_times": ["r²SCAN+rVV10 relaxation, perturbation theory with a field and Allen–Feldman sums in our DFT code (100 atoms): 1,030 s on 16 vCPUs (AMD EPYC)."]}